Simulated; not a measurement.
{"reaction": "ZrCl3(hfac) → ZrCl3 + hfac", "what": "Loss of hfac from trichloro(hexafluoroacetylacetonato)zirconium as a radical, in the gas", "ligands": {"hfac": "hexafluoroacetylacetonato"}, "about": "Each species is calculated as one uncharged molecule in vacuum, in its lowest form found, whatever its form in a real solid, liquid or vapour. Molecules are chosen to fill series, and some have never been made.", "series": ["Loss of hfac from MCl3(hfac) as a radical, in the gas", "Loss of X from ZrCl3X as a radical, in the gas"], "method": {"program": "The DFT code, in Gaussian basis sets, with all electrons and scalar relativity (X2C).", "structures": "Shapes, conformers and spins were searched with the learned potential OrbMol-v2. The lowest few of each spin were then relaxed in PBE0-D3(BJ), which also gave the harmonic vibrations. That used x2c-TZVPPall on C and H, and the energies' basis on other atoms.", "energies": "Single points on those structures, each with a search for lower electronic states, in x2c-TZVPPall (quadruple zeta from K on) with added diffuse functions, and with no counterpoise correction. Open shells are unrestricted, and so is a singlet where that lowers it. Each species has the spin that is lowest in ωB97M-V, which is the main method. ωB97M(2) is a double hybrid. Its second-order term can fail badly for a partly filled d shell, above all in the first row.", "CCSD(T)": "On restricted Hartree–Fock orbitals, in x2c-TZVPPall, plus MP2's change on going to x2c-QZVPPall with added diffuse functions. Hf to Hg instead have cc-pwCVTZ-PP and cc-pwCVQZ-PP, with core potentials. The valence is correlated, with any shells just under it, and the rest is frozen. It isn't extrapolated to a complete basis.", "thermal_terms": "An ideal gas at 1 bar, of rigid rotors with PBE0-D3(BJ)'s unscaled harmonic vibrations. The entropy of modes under about 100 cm⁻¹ is damped by Grimme's formula. Only one conformer counts, so entropies and free energies of floppy molecules are rough. All the methods share these terms, and the spin–orbit shift.", "charges_and_bond_orders": "Intrinsic charges and spin populations come from the DFT code's own form of intrinsic atomic orbitals, and bond orders are Wiberg–Mayer indices in similar orbitals.", "spin_orbit_coupling": "Its shift is that of self-consistent two-component PBE0, in a triple-zeta basis with spin–orbit core potentials on heavy atoms. A light degenerate radical has its first-order lowering instead, and a free F, Cl or Br atom has its hydride's shift plus that lowering (an atom's from the DFT code's built-in PBE atom)."}, "check_against_measurements": "This reaction counts as unchecked, as the check had too few cases like it. On 30 measured transition metals' bond enthalpies (nearly all to F, Cl or methyl, and none of them to Zr or Hf), ωB97M-V is off by a mean of 18 kJ/mol (4.8%), and passes the marks that were set beforehand.", "check_of_the_search": "Of 139 random reactions that were searched again, with 2.5 times the effort and other random starts, 0 of 263 species and 2 of 32 saddles came out over 4 kJ/mol lower. The largest fall in a barrier was 41 kJ/mol (13%). The reaction enthalpies moved by a mean of 0.1 kJ/mol (0.04%). That leaves out 1 whose repeat hadn't ended.", "products_less_reactants": {"enthalpy_at_298_K_kJ_per_mol": {"ωB97M-V": 489.0, "PBE0-D3(BJ)": 484.0, "r²SCAN-D4": 488.6, "ωB97M(2)": 494.7, "CCSD(T)": 493.1}, "agreement": "The 5 values agree on its sign. They span 11 kJ/mol, or 2% of ωB97M-V's.", "its_parts_kJ_per_mol": {"ωB97M-V electronic energy": 499.6, "spin–orbit shift": -0.2, "PBE0-D3(BJ) zero-point energy": -11.2, "heating to 298 K": 0.8}, "PBE0-D3(BJ)_entropy_at_298_K_J_per_mol_K": 209, "ωB97M-V_Gibbs_energy_at_1_bar_kJ_per_mol": {"298 K": 427, "500 K": 383, "700 K": 340}, "D3(BJ)_dispersion's_part_of_PBE0's_value_kJ_per_mol": 17.6}, "the_broken_bond_in_PBE0-D3(BJ)": {"ligand": "hfac", "binds": "by 2 of its 2 possible donor atoms", "distances_Å": {"Zr–O": [2.099, 2.186]}, "sum_of_those_bonds'_orders": 0.96, "ligand's_intrinsic_charge_e": -0.39, "ligand's_Bader_charge_e": -0.69, "electronic_energy_to_part_the_unrelaxed_fragments_kJ_per_mol": 576, "their_relaxation_afterwards_kJ_per_mol": {"the rest": -42, "the ligand": -40}}, "ceilings_on_the_rate": {"method": "A rough ceiling, as no path was searched: the equilibrium constant, times the rate at which the two products would rejoin if every collision of hard spheres 5 Å across did so, and at most kT/h. A barrier to rejoining, a change of spin or the need to line up makes the real rate lower, perhaps by powers of ten. It's the forward rate alone, in the high-pressure limit, so a small molecule at a reactor's pressure can be far slower, and a surface far faster. The rates aren't checked against measurements, and an error of 10 kJ/mol changes one 8-fold at 300 °C. The methods share their entropies, whose error can be tenfold too, and isn't in the spread.", "200 °C": {"log10_of_the_rate_per_s": {"ωB97M-V": -33.3, "PBE0-D3(BJ)": -32.8, "r²SCAN-D4": -33.3, "ωB97M(2)": -34.0, "CCSD(T)": -33.8}, "spread_across_methods_in_powers_of_ten": 1.2, "in_ωB97M-V": {"set_by": "the products' parting", "ΔH_kJ_per_mol": 487, "log10_of_the_prefactor_of_exp(−ΔH/RT)_per_s": 20.5}}, "300 °C": {"log10_of_the_rate_per_s": {"ωB97M-V": -23.9, "PBE0-D3(BJ)": -23.5, "r²SCAN-D4": -23.9, "ωB97M(2)": -24.4, "CCSD(T)": -24.3}, "spread_across_methods_in_powers_of_ten": 1.0, "in_ωB97M-V": {"set_by": "the products' parting", "ΔH_kJ_per_mol": 486, "log10_of_the_prefactor_of_exp(−ΔH/RT)_per_s": 20.4}}, "400 °C": {"log10_of_the_rate_per_s": {"ωB97M-V": -17.3, "PBE0-D3(BJ)": -16.9, "r²SCAN-D4": -17.3, "ωB97M(2)": -17.7, "CCSD(T)": -17.6}, "spread_across_methods_in_powers_of_ten": 0.8, "in_ωB97M-V": {"set_by": "the products' parting", "ΔH_kJ_per_mol": 485, "log10_of_the_prefactor_of_exp(−ΔH/RT)_per_s": 20.3}}}, "species": [{"species": "ZrCl3(hfac)", "name": "trichloro(hexafluoroacetylacetonato)zirconium", "formula": "C5HCl3F6O2Zr", "spin": "singlet", "starts_relaxed": {"by the learned potential": 24, "by DFT, until clearly higher": 3}, "in_PBE0-D3(BJ)": {"bonds_to_the_centre": [{"ligand": "Cl", "count": 2, "distances_Å": {"Zr–Cl": 2.328}, "bond_order": 1.04, "relaxed_force_constant_N_per_m": 231, "ligand's_intrinsic_charge_e": -0.33}, {"ligand": "Cl", "count": 1, "distances_Å": {"Zr–Cl": 2.343}, "bond_order": 1.01, "relaxed_force_constant_N_per_m": 226, "ligand's_intrinsic_charge_e": -0.35}, {"ligand": "hfac", "count": 1, "binds": "by 2 of its 2 possible donor atoms", "distances_Å": {"Zr–O": [2.099, 2.186]}, "sum_of_those_bonds'_orders": 0.96, "ligand's_intrinsic_charge_e": -0.39}], "angles_degrees": {"Cl–Zr–Cl": [101, 115], "Cl–Zr–O": [88, 121, 163], "O–Zr–O": [75]}, "centre's_charge_e": {"intrinsic": 1.4, "Bader": 2.5}, "dipole_moment_D": 3.66, "highest_filled_level_eV": -8.96, "orbital_gap_eV": 5.02, "zero_point_energy_kJ_per_mol": 186.8, "entropy_at_298_K_J_per_mol_K": 594, "strongest_harmonic_infrared_bands_[cm⁻¹,km/mol]": [[1216, 459], [1249, 581], [1274, 518], [1482, 203], [1704, 543]], "atoms_Å": "Zr 0.000 0.000 0.000; Cl 1.625 -1.603 0.460; Cl -0.214 0.553 -2.252; Cl 1.047 1.927 0.825; F -3.665 1.827 2.387; C -3.409 0.586 2.785; F -4.562 -0.002 3.098; F -2.654 0.637 3.877; C -2.668 -0.172 1.676; O -1.565 0.361 1.351; C -3.212 -1.316 1.134; C -2.511 -1.983 0.126; C -3.098 -3.261 -0.497; F -3.287 -3.078 -1.799; F -4.264 -3.589 0.056; F -2.253 -4.272 -0.327; O -1.410 -1.635 -0.345; H -4.160 -1.689 1.482"}}, {"species": "ZrCl3", "name": "zirconium trichloride", "formula": "Cl3Zr", "spin": "doublet", "⟨S²⟩_in_ωB97M-V": 0.751, "starts_relaxed": {"by the learned potential": 16, "by DFT, until clearly higher": 5}, "in_PBE0-D3(BJ)": {"bonds_to_the_centre": [{"ligand": "Cl", "count": 3, "distances_Å": {"Zr–Cl": 2.327}, "bond_order": 1.03, "relaxed_force_constant_N_per_m": 235, "ligand's_intrinsic_charge_e": -0.36}], "angles_degrees": {"Cl–Zr–Cl": [120]}, "centre's_charge_e": {"intrinsic": 1.07, "Bader": 1.92}, "centre's_intrinsic_spin_population": 1.05, "dipole_moment_D": 0.0, "highest_filled_level_eV": -6.25, "orbital_gap_eV": 3.61, "zero_point_energy_kJ_per_mol": 8.6, "entropy_at_298_K_J_per_mol_K": 342, "strongest_harmonic_infrared_bands_[cm⁻¹,km/mol]": [[423, 245]], "atoms_Å": "Zr 0.000 0.000 0.000; Cl 0.529 -2.262 0.126; Cl -2.108 0.664 -0.728; Cl 1.581 1.598 0.600"}}, {"species": "hfac", "name": "the neutral radical of the hexafluoroacetylacetonato ligand", "formula": "C5HF6O2", "smiles": "[O]C(=CC(=O)C(F)(F)F)C(F)(F)F", "spin": "doublet", "⟨S²⟩_in_ωB97M-V": 0.775}], "run_times": ["search over shapes, conformers and spins, with the learned potential OrbMol-v2, 3 runs (4 to 18 atoms): 11 to 195 s each on 4 vCPUs (AMD EPYC).", "PBE0-D3(BJ) relaxations and vibrations, in the DFT code (18 atoms): 755 s on 16 vCPUs (AMD EPYC).", "single points in four functionals, with PBE0's charges and bond orders, in the DFT code (18 atoms): 147 s on 16 vCPUs (AMD EPYC).", "PBE0-D3(BJ) relaxations and vibrations, in the DFT code (4 atoms): 356 s on 4 vCPUs (AMD EPYC).", "single points in four functionals, with PBE0's charges and bond orders, in the DFT code (4 atoms): 59 s on 4 vCPUs (AMD EPYC).", "PBE0-D3(BJ) relaxations and vibrations, in the DFT code (14 atoms): 222 s on 8 vCPUs (AMD EPYC).", "single points in four functionals, with PBE0's charges and bond orders, in the DFT code (14 atoms): 73 s on 8 vCPUs (AMD EPYC).", "PBE0 single points without and with spin–orbit coupling, in the DFT code, 2 runs (14 to 18 atoms): 69 to 154 s each on 8 vCPUs (AMD EPYC).", "CCSD(T) in a triple-zeta basis, and MP2 in a quadruple-zeta one, in the DFT code (18 atoms): 46 s on one H200.", "PBE0 single points without and with spin–orbit coupling, in the DFT code (4 atoms): 27 s on 4 vCPUs (AMD EPYC).", "CCSD(T) in a triple-zeta basis, and MP2 in a quadruple-zeta one, in the DFT code (4 atoms): 82 s on 8 vCPUs (AMD EPYC).", "CCSD(T) in a triple-zeta basis, and MP2 in a quadruple-zeta one, in the DFT code (14 atoms): 47 s on one H100.", "PBE0-D3(BJ) single points of the two unrelaxed fragments, in the DFT code (14 atoms): 29 s on 8 vCPUs (AMD EPYC)."]}